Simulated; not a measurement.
{"formula": "DyAu2Al2", "space_group": "P4/nmm", "property": "plasma frequency and Fermi velocity", "method": {"name": "r²SCAN", "program": "Our DFT code and BoltzTraP2 26.3.1", "known_error": "In our tests on 28 metals, its plasma frequencies missed the measured ones by 13% in the median and were mostly too high, most of all in the magnets Fe and FeSn, at 1.7 and 2.6 times the measured."}, "notes": ["BoltzTraP2 interpolated the bands from 680 irreducible k-points. The sums over the Fermi surface are at 300 K, without spin–orbit coupling. The plasma frequency is Drude's, unscreened. All electrons are taken to have one mean free path λ, which isn't calculated. Correlations that make electrons heavier are left out.", "The remaining notes are on the crystal's structure and ground state.", "Dy is calculated as trivalent, with its 4f electrons held in the core, so their moment and levels are left out. Its PAW file is pslibrary's, regenerated with an added f projector that was set by agreement with VASP.", "The ground state's values with spin–orbit coupling are our DFT code's without it, plus the changes that VASP finds in r²SCAN, since our DFT code can't add it with our PAW files that hold 4f electrons in the core."], "structure": {"origin_choice": 2, "cell": {"a": 4.301, "c": 10.471}, "sites": [["Dy", "2c", 0.25, 0.25, 0.249], ["Au", "2a", 0.75, 0.25, 0], ["Au", "2c", 0.25, 0.25, 0.6338], ["Al", "2b", 0.75, 0.25, 0.5], ["Al", "2c", 0.25, 0.25, 0.8678]], "relaxed_in": "r²SCAN", "starting_structure": "a calculated one from the Open Quantum Materials Database"}, "values": {"plasma_frequency_eV": 5.53, "rms_fermi_velocity_1e5_m_per_s": 7.48, "resistivity_times_mean_free_path_1e-16_ohm_m2": 12.6, "lowest_plasma_frequency_eV": 4.53, "highest_plasma_frequency_eV": 5.96, "resistivity_times_mean_free_path_along_best_axis_1e-16_ohm_m2": 10.9, "resistivity_times_mean_free_path_along_worst_axis_1e-16_ohm_m2": 18.5}, "ground_state": {"method": "r²SCAN", "program": "our DFT code", "energy_above_hull_meV_per_atom": 0, "magnetic_order_without_4f_moments": "none"}, "notes_on_the_results": {"notes": ["The plasma frequency is 5.96 eV in the ab plane and 4.53 along c, with a root mean square of 5.53. On their own k-mesh, these sums have 0.41 states per eV and atom at the Fermi level.", "The resistivity times λ is 10.9 × 10⁻¹⁶ Ω m² in the ab plane and 18.5 along c, with a harmonic mean of 12.6."]}, "run_times": {"this_property": ["Our DFT code, r²SCAN single point with band energies (10 atoms, 256 k-points, bands at 50 k-points): 14 s on 4 vCPUs (AMD EPYC).", "Our DFT code, r²SCAN single point with band energies, 6 runs (10 atoms, 256 k-points): from 8 s (bands at 252 k-points) to 55 s (bands at 680 k-points) on 16 vCPUs, summing to 1.9 min.", "BoltzTraP2, band interpolation and Boltzmann transport, 4 runs (10 atoms, 6 bands): from 7 s (50 irreducible k-points) to 11 s (680 irreducible k-points) on 4 vCPUs (AMD EPYC), summing to 32 s.", "Together these used 34 vCPU-minutes."]}}